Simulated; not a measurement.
{"formula": "Cs2Pt3Se4", "space_group": "Fmmm", "property": "Bader charges", "method": {"name": "r²SCAN+rVV10, with Bader's analysis of the density", "program": "our DFT code", "known_error": "In our tests on over 100 crystals, our DFT code's and VASP's mean charges of an element differed by 0.01 e in the median, and by about 0.3 e at most, in perchlorates, where our DFT code's match a calculation with all the electrons."}, "notes": ["A Bader charge is not an oxidation state: in a salt it's usually smaller, and in an alloy it also counts how the atoms share the space.", "Our own script averages the atoms' charges, and gives any maximum of the density on a bond between two like atoms of a non-metal or metalloid to those atoms.", "The values leave out spin–orbit coupling.", "The remaining notes are on the crystal's structure and ground state.", "The gap in r²SCAN+rVV10 is typically 20 to 30% too narrow, by our tests."], "structure": {"cell": {"a": 6.613, "b": 11.379, "c": 13.627}, "sites": [["Cs", "8i", 0, 0, 0.3525], ["Pt", "4a", 0, 0, 0], ["Pt", "8e", 0.25, 0.25, 0], ["Se", "16m", 0, 0.1674, 0.1157]], "relaxed_in": "r²SCAN+rVV10", "starting_structure": "a calculated one from the Materials Project"}, "values": {"mean_charges_e": {"Cs": 0.8, "Pt": -0.07, "Se": -0.34}, "mean_basin_volumes_Å3": {"Cs": 36.2, "Pt": 22.6, "Se": 29.1}}, "ground_state": {"method": "r²SCAN+rVV10", "program": "our DFT code", "energy_above_hull_meV_per_atom": 0, "magnetic_order": "none"}, "run_times": {"this_property": ["Our DFT code, r²SCAN+rVV10 single point with Bader charges (9 atoms, 189 k-points): 46 s on 4 vCPUs (AMD EPYC)."]}}